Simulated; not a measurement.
{"formula": "TlPdF6", "space_group": "P-1", "property": "effective masses", "method": {"name": "r²SCAN without spin–orbit coupling or phonons, as the bare bands' conductivity masses, averaged over each edge's carriers at 300 K", "program": "The DFT code and BoltzTraP2 26.3.1", "known_error": "We have no test on magnets or on bands as narrow as its holes', whose masses depend strongly on the functional, and whose real carriers often hop as small polarons."}, "notes": ["A carrier's mass is the harmonic mean over directions.", "The distance to the next band is the least at one k-point, among the states within 0.1 eV of the edge.", "Spin–orbit coupling on its heavy atoms can change the masses markedly.", "The moments are held in their order, which a real crystal may have lost at 300 K. Another order, even of nearly the same energy, can halve or double a heavy mass.", "The remaining notes are on the crystal's structure and ground state.", "r²SCAN can choose the wrong magnetic order, or give one to a crystal that really has none."], "caution": "Some of these results are doubtful; see the notes after them.", "values": {"electron_mass_mₑ": 2.1, "electron_masses_by_direction_mₑ": {"at 8° from the normal to the ab plane": 1.4, "at 6° from a": 2.4, "at 20° from the normal to the ac plane": 3.0}, "electron_density_of_states_mass_mₑ": 2.2, "effective_density_of_conduction_states_at_300_K_per_cm3": 8e+19, "distance_to_the_next_conduction_band_of_its_spin_eV": 0.53, "hole_mass_mₑ": 15, "hole_masses_by_direction_mₑ": {"at 23° from the normal to the ab plane": 11, "at 10° from [1−10]": 13, "at 10° from [111]": 39}, "hole_density_of_states_mass_mₑ": 13, "effective_density_of_valence_states_at_300_K_per_cm3": 1.1e+21, "distance_to_the_next_valence_band_of_its_spin_eV": 0.79}, "structure": {"cell": {"a": 5.047, "b": 5.141, "c": 5.675, "alpha": 66, "beta": 63.91, "gamma": 62.34}, "sites": [["Tl", "1a", 0, 0, 0], ["Pd", "1h", 0.5, 0.5, 0.5], ["F", "2i", 0.1089, 0.4238, 0.7401], ["F", "2i", 0.2551, 0.9082, 0.2489], ["F", "2i", 0.4367, 0.731, 0.7336]], "relaxed_in": "r²SCAN", "starting_structure": "a calculated one from the Alexandria database"}, "ground_state": {"method": "r²SCAN", "program": "dft", "energy_above_hull_meV_per_atom": 44, "magnetic_order": "antiferromagnetic"}, "notes_on_the_results": {"notes": ["The gap of these bands, 0.84 eV, is well under HSE06's, 2.31, so their edges may be other states than the real ones, or have other shapes.", "The magnetic cell is twice as large as the crystal's primitive cell. That folds the bands, so the next band can be the same one, brought from another wavevector.", "The remaining notes are on the crystal's structure and ground state.", "Without a U, the gap in r²SCAN of a compound with moments on an open d shell can be several times too narrow."]}, "run_times": {"this_property": ["r²SCAN single point with band energies, 6 runs (16 atoms, 192 k-points, spin-polarised): from 20 s (bands at 1 k-point) to 95 s (bands at 320 k-points) on 16 vCPUs, summing to 4.6 min.", "BoltzTraP2, band interpolation and Boltzmann transport (16 atoms, 4 bands, 442 irreducible k-points): 7 s on 4 vCPUs (AMD EPYC).", "Together these used 74 vCPU-minutes."]}}